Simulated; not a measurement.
{"series": "Ions by the loss of X from Y(OEt)2X, in the gas", "what_changes": "the ligand X", "about": "These values are gathered from the members' own records, and the series may have further members that aren't given here. A pair of members is compared in the methods that have both. The methods disagree on it if two put it in opposite orders, each by more than any stated margin, and it's otherwise too close to tell if one is within that margin. Signs are counted likewise. A percentage is null where the mean size is within the margin. Agreement between methods doesn't show that they're right.", "quantities": [{"quantity": "the threshold at 0 K of dissociative attachment, with the electron on what is lost, in eV", "methods_and_checks": ["A threshold is the least energy that an electron has to bring for the parts at rest, with no barrier or resonance calculated, and a negative one means that the step gives out energy. Single points in PySCF, in a triple-zeta basis with diffuse functions (quadruple zeta for CCSD(T)), on ωB97X-D3(BJ) structures, with a shared spin–orbit shift and, unless the value is vertical, zero-point energy. A member may never have been made. Each ion has the lowest form that any start reached. Other isomers weren't searched for, and may lie lower. Thresholds of attachment aren't checked against measurements."], "members": [{"member": "e⁻ + YH(OEt)2 → Y(OEt)2 + H⁻ (X = H)", "ωB97M-V": 2.26, "PBE0-D3(BJ)": 2.15, "r²SCAN-D4": 2.11, "B2GP-PLYP-D3(BJ)": 2.28, "CCSD(T)": 2.2}, {"member": "e⁻ + Y(NH2)(OEt)2 → Y(OEt)2 + NH2⁻ (X = NH2, amido)", "ωB97M-V": 3.43, "PBE0-D3(BJ)": 3.31, "r²SCAN-D4": 3.28, "B2GP-PLYP-D3(BJ)": 3.32, "CCSD(T)": 3.31}, {"member": "e⁻ + Y(OH)(OEt)2 → Y(OEt)2 + OH⁻ (X = OH, hydroxo)", "ωB97M-V": 3.61, "PBE0-D3(BJ)": 3.46, "r²SCAN-D4": 3.47, "B2GP-PLYP-D3(BJ)": 3.47, "CCSD(T)": 3.52}, {"member": "e⁻ + Y(OEt)3 → Y(OEt)2 + OEt⁻ (X = OEt, ethoxo)", "ωB97M-V": 3.18, "PBE0-D3(BJ)": 2.98, "r²SCAN-D4": 2.95, "B2GP-PLYP-D3(BJ)": 3.11}], "agreement": {"margin": 0.05, "all methods": {"on_each_member's_sign": {"agree": 4, "disagree": 0}, "on_each_pair's_order": {"agree": 6, "disagree": 0}}, "PBE0-D3(BJ) against ωB97M-V": {"on_each_member's_sign": {"agree": 4, "disagree": 0}, "on_each_pair's_order": {"agree": 6, "disagree": 0}, "mean_difference": -0.145, "mean_absolute_difference_as_percent_of_the_mean_size": 4.6, "mean_absolute_difference_in_changes_between_members_as_percent_of_their_mean_size": 7.0}, "r²SCAN-D4 against ωB97M-V": {"on_each_member's_sign": {"agree": 4, "disagree": 0}, "on_each_pair's_order": {"agree": 6, "disagree": 0}, "mean_difference": -0.167, "mean_absolute_difference_as_percent_of_the_mean_size": 5.4, "mean_absolute_difference_in_changes_between_members_as_percent_of_their_mean_size": 6.3}, "B2GP-PLYP-D3(BJ) against ωB97M-V": {"on_each_member's_sign": {"agree": 4, "disagree": 0}, "on_each_pair's_order": {"agree": 6, "disagree": 0}, "mean_difference": -0.075, "mean_absolute_difference_as_percent_of_the_mean_size": 2.7, "mean_absolute_difference_in_changes_between_members_as_percent_of_their_mean_size": 12.1}, "CCSD(T) against ωB97M-V": {"on_each_member's_sign": {"agree": 3, "disagree": 0}, "on_each_pair's_order": {"agree": 3, "disagree": 0}, "mean_difference": -0.09, "mean_absolute_difference_as_percent_of_the_mean_size": 2.9, "mean_absolute_difference_in_changes_between_members_as_percent_of_their_mean_size": 4.4}}}, {"quantity": "the threshold at 0 K of dissociative ionisation, in eV", "methods_and_checks": ["A threshold is the least energy that an electron has to bring for the parts at rest, with no barrier or resonance calculated, and a negative one means that the step gives out energy. Single points in PySCF, in a triple-zeta basis with diffuse functions (quadruple zeta for CCSD(T)), on ωB97X-D3(BJ) structures, with a shared spin–orbit shift and, unless the value is vertical, zero-point energy. A member may never have been made. Each ion has the lowest form that any start reached. Other isomers weren't searched for, and may lie lower. The check that follows covers only the members that are marked as within it. On 16 measured thresholds of dissociative ionisation (of halomethanes, three hydrides and three carbonyls), ωB97M-V is off by a mean of 0.25 eV (2.1%), which passes the limit of 3% that was set beforehand, as do its trends."], "members": [{"member": "e⁻ + YH(OEt)2 → Y(OEt)2⁺ + H + 2 e⁻ (X = H)", "ωB97M-V": 8.36, "PBE0-D3(BJ)": 8.13, "r²SCAN-D4": 8.14, "B2GP-PLYP-D3(BJ)": 8.18, "CCSD(T)": 8.35}, {"member": "e⁻ + Y(NH2)(OEt)2 → Y(OEt)2⁺ + NH2 + 2 e⁻ (X = NH2, amido)", "ωB97M-V": 9.44, "PBE0-D3(BJ)": 9.25, "r²SCAN-D4": 9.16, "B2GP-PLYP-D3(BJ)": 9.36, "CCSD(T)": 9.46}, {"member": "e⁻ + Y(OH)(OEt)2 → Y(OEt)2⁺ + OH + 2 e⁻ (X = OH, hydroxo)", "ωB97M-V": 10.65, "PBE0-D3(BJ)": 10.43, "r²SCAN-D4": 10.43, "B2GP-PLYP-D3(BJ)": 10.61, "CCSD(T)": 10.73}, {"member": "e⁻ + Y(OEt)3 → Y(OEt)2⁺ + OEt + 2 e⁻ (X = OEt, ethoxo)", "note": "OEt keeps 1 imaginary mode, of up to 64i cm⁻¹, which pushing the atoms that way didn't remove.", "ωB97M-V": 10.06, "PBE0-D3(BJ)": 9.84, "r²SCAN-D4": 9.8, "B2GP-PLYP-D3(BJ)": 10.11}], "agreement": {"margin": 0.05, "all methods": {"on_each_member's_sign": {"agree": 4, "disagree": 0}, "on_each_pair's_order": {"agree": 6, "disagree": 0}}, "PBE0-D3(BJ) against ωB97M-V": {"on_each_member's_sign": {"agree": 4, "disagree": 0}, "on_each_pair's_order": {"agree": 6, "disagree": 0}, "mean_difference": -0.215, "mean_absolute_difference_as_percent_of_the_mean_size": 2.2, "mean_absolute_difference_in_changes_between_members_as_percent_of_their_mean_size": 1.6}, "r²SCAN-D4 against ωB97M-V": {"on_each_member's_sign": {"agree": 4, "disagree": 0}, "on_each_pair's_order": {"agree": 6, "disagree": 0}, "mean_difference": -0.245, "mean_absolute_difference_as_percent_of_the_mean_size": 2.5, "mean_absolute_difference_in_changes_between_members_as_percent_of_their_mean_size": 2.9}, "B2GP-PLYP-D3(BJ) against ωB97M-V": {"on_each_member's_sign": {"agree": 4, "disagree": 0}, "on_each_pair's_order": {"agree": 6, "disagree": 0}, "mean_difference": -0.0625, "mean_absolute_difference_as_percent_of_the_mean_size": 0.9, "mean_absolute_difference_in_changes_between_members_as_percent_of_their_mean_size": 9.7}, "CCSD(T) against ωB97M-V": {"on_each_member's_sign": {"agree": 3, "disagree": 0}, "on_each_pair's_order": {"agree": 3, "disagree": 0}, "mean_difference": 0.03, "mean_absolute_difference_as_percent_of_the_mean_size": 0.4, "mean_absolute_difference_in_changes_between_members_as_percent_of_their_mean_size": 3.9}}}, {"quantity": "the threshold at 0 K of dissociative attachment, with the electron on what remains, in eV", "methods_and_checks": ["A threshold is the least energy that an electron has to bring for the parts at rest, with no barrier or resonance calculated, and a negative one means that the step gives out energy. Single points in PySCF, in a triple-zeta basis with diffuse functions (quadruple zeta for CCSD(T)), on ωB97X-D3(BJ) structures, with a shared spin–orbit shift and, unless the value is vertical, zero-point energy. A member may never have been made. Each ion has the lowest form that any start reached. Other isomers weren't searched for, and may lie lower. Thresholds of attachment aren't checked against measurements."], "members": [{"member": "e⁻ + YH(OEt)2 → Y(OEt)2⁻ + H (X = H)", "ωB97M-V": 2.23, "PBE0-D3(BJ)": 2.04, "r²SCAN-D4": 2.16, "B2GP-PLYP-D3(BJ)": 2.04, "CCSD(T)": 1.97}, {"member": "e⁻ + Y(NH2)(OEt)2 → Y(OEt)2⁻ + NH2 (X = NH2, amido)", "ωB97M-V": 3.3, "PBE0-D3(BJ)": 3.16, "r²SCAN-D4": 3.19, "B2GP-PLYP-D3(BJ)": 3.21, "CCSD(T)": 3.08}, {"member": "e⁻ + Y(OH)(OEt)2 → Y(OEt)2⁻ + OH (X = OH, hydroxo)", "ωB97M-V": 4.52, "PBE0-D3(BJ)": 4.34, "r²SCAN-D4": 4.46, "B2GP-PLYP-D3(BJ)": 4.46, "CCSD(T)": 4.35}, {"member": "e⁻ + Y(OEt)3 → Y(OEt)2⁻ + OEt (X = OEt, ethoxo)", "note": "OEt keeps 1 imaginary mode, of up to 64i cm⁻¹, which pushing the atoms that way didn't remove.", "ωB97M-V": 3.92, "PBE0-D3(BJ)": 3.75, "r²SCAN-D4": 3.82, "B2GP-PLYP-D3(BJ)": 3.96}], "agreement": {"margin": 0.05, "all methods": {"on_each_member's_sign": {"agree": 4, "disagree": 0}, "on_each_pair's_order": {"agree": 6, "disagree": 0}}, "PBE0-D3(BJ) against ωB97M-V": {"on_each_member's_sign": {"agree": 4, "disagree": 0}, "on_each_pair's_order": {"agree": 6, "disagree": 0}, "mean_difference": -0.17, "mean_absolute_difference_as_percent_of_the_mean_size": 4.9, "mean_absolute_difference_in_changes_between_members_as_percent_of_their_mean_size": 2.1}, "r²SCAN-D4 against ωB97M-V": {"on_each_member's_sign": {"agree": 4, "disagree": 0}, "on_each_pair's_order": {"agree": 6, "disagree": 0}, "mean_difference": -0.085, "mean_absolute_difference_as_percent_of_the_mean_size": 2.4, "mean_absolute_difference_in_changes_between_members_as_percent_of_their_mean_size": 2.4}, "B2GP-PLYP-D3(BJ) against ωB97M-V": {"on_each_member's_sign": {"agree": 4, "disagree": 0}, "on_each_pair's_order": {"agree": 6, "disagree": 0}, "mean_difference": -0.075, "mean_absolute_difference_as_percent_of_the_mean_size": 2.7, "mean_absolute_difference_in_changes_between_members_as_percent_of_their_mean_size": 9.6}, "CCSD(T) against ωB97M-V": {"on_each_member's_sign": {"agree": 3, "disagree": 0}, "on_each_pair's_order": {"agree": 3, "disagree": 0}, "mean_difference": -0.217, "mean_absolute_difference_as_percent_of_the_mean_size": 6.5, "mean_absolute_difference_in_changes_between_members_as_percent_of_their_mean_size": 3.9}}}]}